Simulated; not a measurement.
{"material": "amorphous SiO₂/largely crystalline HfO₂ with an oxide layer of Zr, at 3.6×10¹⁴ cations/cm²", "family": "thinner and thicker dipole layers between amorphous silica and largely crystalline hafnia", "design": {"dopant": "Zr", "codopant": null, "share": 50, "cations": 4}, "added_cations_1e14_per_cm2": {"Zr": 3.63}, "method": "Learned potentials made this structure. NEP89 quenched the two films, and PET-MAD relaxed them, and then, with every mass set to 25 u, melted the middle of the stack at 5000 K, held it at 3200 K for 4.5 ps, cooled it to 1400 K in 9 ps and then to 100 K, and relaxed it. r²SCAN at 500 eV (PAW, Γ point, dipole correction) then relaxed it for up to 12 steps, towards 0.12 eV/Å. Atoms tagged 0 stayed where the potentials put them, and those tagged 2 moved as one body. The undoped stacks' and crystalline oxides' values were calculated beforehand in the DFT code, with the same PAW files. A threshold shift is the vacuum step of a blank, which is the same stack with a layer of HfO₂, less this stack's. The blank's layer has as many cations as this one. What HSE06 adds to the blank is taken from a blank with eight. No cell was tested for whether bonds still join the silica to the hafnia.", "check_against_measurements": "At this dose the method failed its check. With La, Al and Y, mean shifts from the blank were 0.165 V off, where predicting no shift gives 0.166, though the three came out in the measured order. From the stack with no layer, which wasn't the check's zero, they were 0.05 V off. The measured values were interpolated or scaled from other doses, and the other elements and quantities are unchecked at this one. No measured shift was compared for Zr.", "limits": "There is no silicon channel, gate metal or fixed charge, and the layer was put at the interface by hand. The potentials have no explicit long-range electrostatics. PET-MAD's energies favour large dipoles more than r²SCAN's do, so it probably exaggerates differences between layers. The slab's free faces can set its gap. The melt's height is fixed by an assumed volume for each oxide, which the added thickness mostly repeats.", "note": "This is one small glass. Its step scatters from glass to glass by 0.6 to 1.2 V, depending on the layer, so only the mean of many is a prediction. A state's shares are as the DFT code divides it among the atoms, and another division would give other shares.", "zero_of_the_shifts": "The blank only adds HfO₂ to HfO₂, which should shift nothing, yet its vacuum step lies 0.21 ± 0.05 V from that of the stack with no layer, for an unknown cause. So the zero of these shifts is unsure by about that much, and those from the blank were mostly more negative than the measured ones. This layer's mean shift is negative from the blank and positive from the stack with no layer, so the calculation doesn't show which way it moves a threshold.", "threshold_shift_of_all_cells_V": {"mean": -0.005, "standard_error": 0.066, "cells": 126, "mean_from_the_stack_with_no_layer": 0.207}, "r2SCAN": {"vacuum_step_hafnia_less_silica_eV": -2.079, "slab_gap_eV": 3.214, "highest_filled_state_shares": {"Si": 0.01, "O": 0.93, "Hf": 0.05, "Zr": 0.0}, "lowest_empty_state_shares": {"Si": 0.0, "O": 0.43, "Hf": 0.56, "Zr": 0.01}, "threshold_shift_V": -0.09, "largest_force_left_eV_per_angstrom": 0.044, "dopants": {"Zr": {"effective_coordination_number": 5.35, "oxygen_bond_angstrom": 2.105, "share_of_its_oxygens_on_Si": 0.24, "share_of_its_oxygens_on_Hf": 0.81}}, "Si_O_Si_bridges": 43, "oxygens_on_one_Si": 10, "O_O_bonds": 0}, "structure_from_the_learned_potentials": {"cell_angstrom": [10.5, 10.5, 28.0], "elements": "Si Si O O Si O Si O Si Si O O O O O O Si O O Si O O Si O O O O O Si O O O O Si O O Si Si O O Si O Si Si O O Si Si O O O O O O Si O O O O O O O Si O O Si O Si Si O O Si O O O O O O Hf O Hf O O O Hf O O O O O O O Hf O O Hf O O O Hf O Hf Hf Hf Hf O Hf O Hf Hf O Hf O O O O O Hf O O Hf Hf O O Hf Hf O O O O O O O O O Hf Hf O O O Hf O Hf Hf O O Zr O Zr Zr Zr O O O O O", "tags": "010100001110000111011110010011111110011000011100010101100011100111101110222111122111211111221222111121221221211221212112212121111211122211211112111111111111", "positions_angstrom": [[4.026, 0.804, 6.245], [9.351, 3.459, 10.689], [7.85, 9.579, 5.399], [7.668, 7.064, 9.978], [6.425, 9.243, 6.157], [7.815, 1.216, 8.613], [9.622, 6.257, 6.074], [5.628, 2.714, 8.893], [4.298, 7.864, 11.194], [3.455, 3.458, 11.962], [0.895, 5.814, 12.464], [0.784, 2.546, 5.554], [5.471, 4.987, 5.606], [0.204, 5.222, 5.374], [9.85, 6.064, 7.693], [5.248, 7.654, 9.861], [6.899, 2.045, 9.666], [1.784, 9.753, 9.372], [6.724, 6.075, 7.666], [6.331, 6.543, 9.234], [10.08, 4.319, 9.558], [3.785, 3.741, 10.404], [1.272, 1.858, 11.019], [9.876, 7.841, 5.728], [8.093, 5.905, 5.565], [5.023, 7.974, 12.672], [2.8, 4.302, 5.494], [1.184, 4.244, 7.567], [8.203, 8.278, 10.908], [6.496, 1.014, 10.882], [1.256, 6.198, 9.658], [2.084, 1.821, 9.593], [9.916, 9.708, 14.19], [4.77, 4.042, 9.194], [5.752, 5.165, 9.798], [3.598, 0.368, 7.779], [8.024, 10.09, 8.523], [1.548, 6.644, 11.245], [8.234, 1.006, 12.99], [4.524, 2.376, 6.089], [1.084, 0.961, 5.858], [5.212, 10.276, 5.773], [9.383, 9.387, 5.969], [5.233, 9.07, 13.867], [10.184, 2.045, 10.812], [4.135, 2.167, 12.645], [1.238, 4.073, 5.955], [2.177, 0.593, 8.568], [4.113, 4.438, 7.746], [9.212, 7.65, 11.956], [6.049, 7.687, 5.758], [3.189, 6.701, 11.216], [2.629, 0.649, 5.377], [8.517, 9.509, 9.924], [7.01, 0.317, 12.25], [6.734, 9.429, 7.759], [9.28, 9.691, 7.574], [1.032, 0.646, 7.445], [7.824, 3.21, 10.235], [3.137, 6.223, 15.01], [1.172, 8.238, 11.417], [10.432, 10.447, 5.276], [4.257, 4.004, 6.189], [1.857, 3.115, 11.838], [9.257, 4.094, 12.14], [1.981, 9.543, 10.958], [3.581, 9.324, 11.134], [0.467, 5.274, 8.587], [4.116, 5.081, 14.384], [1.494, 0.396, 11.731], [3.866, 4.776, 12.812], [6.55, 6.152, 6.072], [5.394, 9.67, 21.912], [7.86, 8.251, 20.569], [2.844, 9.794, 22.025], [1.081, 9.869, 18.278], [2.818, 6.666, 18.152], [0.067, 1.1, 19.998], [9.779, 1.266, 14.342], [10.367, 9.821, 22.068], [9.696, 1.247, 21.715], [0.91, 2.402, 14.22], [0.078, 8.007, 19.932], [5.3, 6.005, 17.326], [9.463, 4.584, 21.582], [2.626, 4.427, 17.128], [6.38, 10.306, 18.419], [6.068, 8.242, 16.911], [3.746, 9.71, 17.707], [7.836, 6.383, 18.752], [2.956, 6.451, 21.953], [7.884, 4.399, 20.398], [4.471, 7.81, 18.021], [0.459, 2.91, 21.862], [8.329, 6.277, 22.043], [6.616, 9.855, 20.342], [6.69, 8.596, 14.582], [0.733, 0.83, 16.147], [5.262, 4.956, 19.909], [10.066, 4.812, 13.749], [5.424, 1.195, 20.106], [1.763, 6.124, 16.432], [4.099, 8.133, 21.464], [1.789, 2.906, 20.336], [7.373, 9.815, 16.717], [2.612, 8.16, 20.049], [1.5, 9.857, 20.419], [1.196, 8.2, 16.283], [4.151, 0.947, 21.716], [10.094, 1.215, 17.871], [3.704, 3.579, 15.022], [9.521, 7.926, 21.62], [0.269, 6.337, 21.924], [5.342, 8.055, 19.794], [2.689, 4.698, 20.108], [5.997, 0.812, 16.127], [5.676, 1.637, 22.724], [4.335, 4.377, 18.138], [3.664, 2.619, 18.77], [8.546, 2.857, 22.424], [6.825, 6.225, 20.526], [9.02, 4.884, 18.292], [7.935, 0.767, 20.994], [8.624, 0.989, 16.098], [4.218, 4.834, 21.618], [7.489, 2.819, 16.089], [8.787, 2.813, 18.002], [10.457, 6.258, 17.706], [7.858, 4.836, 16.602], [3.375, 2.911, 21.787], [8.844, 6.297, 14.36], [8.646, 8.164, 16.274], [1.05, 2.597, 18.034], [5.447, 6.663, 21.9], [2.629, 1.042, 20.195], [1.582, 6.361, 20.355], [1.8, 2.872, 16.006], [5.769, 3.076, 17.447], [5.907, 4.19, 22.404], [0.059, 4.705, 19.905], [4.744, 1.766, 14.502], [9.003, 3.187, 14.783], [10.172, 8.316, 17.699], [6.736, 2.704, 21.484], [6.278, 2.88, 14.539], [5.699, 0.098, 13.284], [2.327, 9.957, 16.309], [8.942, 9.911, 18.143], [8.707, 8.259, 13.812], [4.838, 1.23, 17.913], [6.845, 6.504, 15.987], [7.339, 9.187, 12.037], [0.746, 4.678, 15.468], [5.63, 5.649, 14.685], [3.341, 1.365, 16.176], [3.943, 9.469, 14.795]]}, "structure_after_r2SCAN": {"cell_angstrom": [10.5, 10.5, 28.0], "elements": "Si Si O O Si O Si O Si Si O O O O O O Si O O Si O O Si O O O O O Si O O O O Si O O Si Si O O Si O Si Si O O Si Si O O O O O O Si O O O O O O O Si O O Si O Si Si O O Si O O O O O O Hf O Hf O O O Hf O O O O O O O Hf O O Hf O O O Hf O Hf Hf Hf Hf O Hf O Hf Hf O Hf O O O O O Hf O O Hf Hf O O Hf Hf O O O O O O O O O Hf Hf O O O Hf O Hf Hf O O Zr O Zr Zr Zr O O O O O", "tags": "010100001110000111011110010011111110011000011100010101100011100111101110222111122111211111221222111121221221211221212112212121111211122211211112111111111111", "positions_angstrom": [[4.026, 0.804, 6.245], [9.347, 3.43, 10.647], [7.85, 9.579, 5.399], [7.665, 7.028, 9.926], [6.425, 9.243, 6.157], [7.815, 1.216, 8.613], [9.622, 6.257, 6.074], [5.628, 2.714, 8.893], [4.306, 7.825, 11.141], [3.455, 3.437, 11.904], [0.913, 5.812, 12.458], [0.784, 2.546, 5.554], [5.471, 4.987, 5.606], [0.204, 5.222, 5.374], [9.85, 6.064, 7.693], [5.232, 7.646, 9.793], [6.893, 2.034, 9.656], [1.817, 9.745, 9.377], [6.724, 6.075, 7.666], [6.315, 6.525, 9.207], [10.094, 4.282, 9.533], [3.742, 3.748, 10.352], [1.271, 1.851, 11.01], [9.876, 7.841, 5.728], [8.093, 5.905, 5.565], [5.093, 7.858, 12.586], [2.8, 4.302, 5.494], [1.184, 4.244, 7.567], [8.234, 8.22, 10.835], [6.52, 0.973, 10.858], [1.225, 6.21, 9.66], [2.072, 1.82, 9.589], [10.107, 9.528, 14.044], [4.768, 4.04, 9.18], [5.744, 5.158, 9.801], [3.598, 0.368, 7.779], [8.024, 10.09, 8.523], [1.55, 6.646, 11.231], [8.3, 0.806, 12.947], [4.524, 2.376, 6.089], [1.084, 0.961, 5.858], [5.212, 10.276, 5.773], [9.383, 9.387, 5.969], [5.31, 8.954, 13.764], [10.176, 2.019, 10.822], [4.169, 2.144, 12.547], [1.238, 4.073, 5.955], [2.177, 0.593, 8.568], [4.113, 4.438, 7.746], [9.266, 7.575, 11.852], [6.049, 7.687, 5.758], [3.188, 6.676, 11.17], [2.629, 0.649, 5.377], [8.54, 9.492, 9.909], [7.048, 0.209, 12.179], [6.734, 9.429, 7.759], [9.28, 9.691, 7.574], [1.032, 0.646, 7.445], [7.815, 3.198, 10.221], [3.314, 6.142, 14.988], [1.199, 8.238, 11.433], [10.432, 10.447, 5.276], [4.257, 4.004, 6.189], [1.85, 3.12, 11.818], [9.25, 4.097, 12.08], [2.007, 9.535, 10.96], [3.603, 9.297, 11.161], [0.467, 5.274, 8.587], [4.261, 5.009, 14.31], [1.501, 0.389, 11.726], [3.874, 4.741, 12.765], [6.55, 6.152, 6.072], [5.486, 9.456, 21.718], [7.952, 8.037, 20.375], [2.936, 9.58, 21.831], [1.166, 9.668, 18.122], [2.937, 6.443, 18.013], [0.155, 0.885, 19.82], [9.959, 1.066, 14.202], [10.459, 9.608, 21.874], [9.788, 1.033, 21.521], [1.127, 2.128, 14.103], [0.164, 7.785, 19.742], [5.418, 5.789, 17.146], [9.555, 4.371, 21.388], [2.653, 4.231, 17.026], [6.467, 10.111, 18.23], [6.232, 8.023, 16.78], [3.845, 9.503, 17.509], [7.928, 6.175, 18.552], [3.048, 6.237, 21.758], [7.976, 4.185, 20.204], [4.588, 7.592, 17.803], [0.551, 2.696, 21.667], [8.421, 6.063, 21.849], [6.708, 9.641, 20.148], [6.78, 8.554, 14.479], [0.835, 0.631, 16.017], [5.359, 4.718, 19.715], [10.091, 4.755, 13.667], [5.516, 0.981, 19.912], [1.854, 5.932, 16.302], [4.191, 7.92, 21.269], [1.881, 2.692, 20.142], [7.462, 9.65, 16.538], [2.704, 7.946, 19.855], [1.592, 9.643, 20.224], [1.308, 8.009, 16.14], [4.243, 0.733, 21.522], [10.187, 0.988, 17.712], [3.91, 3.51, 14.985], [9.613, 7.712, 21.426], [0.361, 6.123, 21.73], [5.423, 7.84, 19.59], [2.781, 4.485, 19.914], [6.107, 0.644, 15.935], [5.768, 1.424, 22.529], [4.431, 4.177, 17.926], [3.772, 2.416, 18.576], [8.638, 2.643, 22.23], [6.917, 6.012, 20.331], [9.115, 4.666, 18.124], [8.027, 0.553, 20.8], [8.75, 0.786, 15.938], [4.31, 4.62, 21.423], [7.634, 2.616, 15.909], [8.891, 2.601, 17.851], [10.535, 6.066, 17.528], [7.988, 4.616, 16.431], [3.467, 2.697, 21.592], [8.829, 6.192, 14.276], [8.772, 8.03, 16.081], [1.144, 2.386, 17.916], [5.539, 6.449, 21.705], [2.721, 0.828, 20.0], [1.674, 6.147, 20.16], [1.912, 2.674, 15.889], [5.88, 2.864, 17.259], [5.999, 3.976, 22.209], [0.148, 4.506, 19.716], [4.863, 1.713, 14.359], [9.197, 2.995, 14.652], [10.268, 8.128, 17.528], [6.828, 2.49, 21.29], [6.441, 2.751, 14.357], [5.707, -0.003, 13.178], [2.443, 9.758, 16.105], [9.031, 9.713, 17.996], [8.784, 8.182, 13.699], [4.944, 1.035, 17.727], [7.024, 6.322, 15.841], [7.344, 9.077, 11.964], [0.889, 4.498, 15.273], [5.792, 5.549, 14.511], [3.456, 1.2, 15.993], [4.002, 9.242, 14.692]]}, "run_times": ["melt and quench of 2 cells with the learned potential PET-MAD, 64 runs (156 atoms): 1,876 to 5,556 s each on 4 vCPUs (AMD EPYC, Intel Xeon).", "r²SCAN relaxation, 128 runs (156 atoms): 100 to 693 s each on 16 vCPUs (AMD EPYC, Intel Xeon).", "HSE06 single point, 4 runs (156 atoms): 367 to 879 s each on 16 vCPUs (AMD EPYC, Intel Xeon)."]}